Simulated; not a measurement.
{"formula": "Ca2Ni6P3", "space_group": "P-62m", "property": "orbital make-up of the electronic states", "method": {"name": "r²SCAN, with Löwdin's projections of the states", "program": "our DFT code", "known_error": "In our tests on 61 crystals, our DFT code and VASP agreed within 0.05 eV on a centre and 1 point on a share nine times in ten, but another choice of orbitals often changes a share by 10 to 60% of itself, and typically moves a centre by 0.1 eV, or by 0.3 for an early metal's d and 0.7 for a metal's p."}, "notes": ["Our DFT code projects the states on free atoms' orbitals, made orthogonal by Löwdin's method, and our own script averages over energy, so counts and shares are approximate.", "A shell's centre is the mean energy of the middle 80% of its filled states, over all its element's atoms, and its marks are the means around their 10% and 90% points. Its count includes its share of the bonds, so a formally empty shell has one too.", "Energies are from the Fermi level, and states are counted down to −12 eV, or −17 for P 3p. A shell may have gaps between its marks, so its centre is a mean and needn't be a level. Weight in a distant band can pull a mark far out, and the centre too.", "Densities of states are of both spins, and are converged to about 5%, except beside narrow peaks and in dips. Those at the Fermi level are averaged over about 0.1 eV, so beside a steep edge they take in its tail.", "The rest of the states lies in shells that aren't named, such as most elements' outer s, or in no orbital, as between the atoms. Most metals' empty p shells aren't projected on, so their neighbours' counts and shares take in part of that weight.", "The empty d shell of Ca is projected on for the shares, and not for the counts.", "The d shell of Ca is wide enough to take in part of the neighbours' states, so its weight at the Fermi level can be too high."], "structure": {"cell": {"a": 6.766, "c": 3.88}, "sites": [["Ca", "2c", "1/3", "2/3", 0], ["Ni", "3f", 0.2008, 0, 0], ["Ni", "3g", 0.7051, 0, 0.5], ["P", "3g", 0.3609, 0, 0.5]], "relaxed_in": "r²SCAN", "starting_structure": "a calculated one from the Alexandria database"}, "values": {"filled_shells": {"Ni 3d": {"electrons_per_atom": 8.9, "centre_eV": -1.97, "lower_mark_eV": -3.8, "upper_mark_eV": -0.7}, "P 3p": {"electrons_per_atom": 4.1, "centre_eV": -4.46, "lower_mark_eV": -6.0, "upper_mark_eV": -1.4}}, "states_at_the_fermi_level_per_eV_per_atom": 0.4, "mean_states_per_eV_per_atom_in_ranges_from_the_fermi_level": {"−1.5 to 0 eV": 1.28, "−0.3 to 0 eV": 0.69, "0 to 0.3 eV": 0.39, "0 to 1.5 eV": 0.42}, "shares_at_the_fermi_level_percent": {"Ni 3d": 61, "P 3p": 16, "Ca 3d": 10, "the rest": 13}, "states_at_the_fermi_level_per_eV_per_atom_of_its_element": {"Ca 3d": 0.21, "Ni 3d": 0.45, "P 3p": 0.23}}, "ground_state": {"method": "r²SCAN", "program": "our DFT code", "energy_above_hull_meV_per_atom": 53, "magnetic_order": "none"}, "notes_on_the_results": {"notes": ["Within 1.5 eV of the Fermi level the density of states, per eV and atom and averaged over about 0.1 eV, is highest (1.89) at −1.20 eV. Within 1.5 eV of the Fermi level it is lowest (0.19) at +1.30 eV."]}, "run_times": {"this_property": ["Our DFT code, r²SCAN single point with density of states, 2 runs (11 atoms, 324 k-points, 2,057-point k-mesh for the density of states): 28 to 30 s each on 16 vCPUs (AMD EPYC).", "Of these, the runs added for the analysis of the shells (methods run: r²SCAN) used 8.0 vCPU-minutes.", "Of these, the runs added for the analysis of the Fermi level (methods run: r²SCAN) used 7.5 vCPU-minutes.", "A calculation may also rest on runs that weren't added for it."]}}